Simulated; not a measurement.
{"formula": "GeF2", "space_group": "C2/c", "property": "band gap", "method": {"name": "HSE06, without phonons or spin–orbit coupling, but for the values that name the coupling", "program": "dft"}, "notes": ["Coordinates of k are in the reciprocal axes of the conventional cell."], "caution": "The crystal's structure or ground state is in some doubt; see the notes after the results.", "structure": {"cell": {"a": 7.547, "b": 4.712, "c": 5.203, "beta": 96.57}, "sites": [["Ge", "4e", 0, 0.2125, 0.25], ["F", "8f", 0.1427, 0.0707, 0.624]], "relaxed_in": "r²SCAN+rVV10", "starting_structure": "a calculated one from the Alexandria database"}, "values": {"band_gap_eV": 5.0, "gap_type": "indirect", "valence_top_at": "Γ", "conduction_bottom_at": "zone-boundary point k = (1, 0, 0)", "least_direct_gap_eV": 5.04, "least_direct_gap_at": "zone-boundary point k = (1, 0, 0)", "band_gap_with_spin_orbit_eV": 5.0}, "ground_state": {"method": "r²SCAN+rVV10", "program": "dft", "energy_above_hull_meV_per_atom": 39, "band_gap_eV": 4.18, "magnetic_order": "none"}, "notes_on_the_results": {"notes": ["Spin–orbit coupling doesn't change the gap in r²SCAN on this structure, and so is taken not to change HSE06's.", "The remaining notes are on the crystal's structure and ground state.", "Another structure of this formula, a measured one (COD 1528938) in space group P2_12_12_1, lies 18 meV per atom below the crystal."], "on_the_method": {"known_error": "In our tests on ten ionic halides to which it gave 4 to 6 eV, HSE06 was 1.1 to 2.6 eV narrower than the measured band gap."}}, "run_times": {"this_property": ["HSE06 single point with band energies (6 atoms, 75 k-points, bands at 2 k-points): 8 s on 16 vCPUs (AMD EPYC).", "r²SCAN single point, 2 runs (6 atoms): 4 s (100 k-points) and 8 s (384 k-points) on 4 vCPUs (AMD EPYC).", "r²SCAN single point with band energies, 2 runs (6 atoms, 100 k-points): 6 s (bands at 22 k-points) and 9 s (bands at 194 k-points) on 4 vCPUs (AMD EPYC).", "r²SCAN+SOC single point with band energies (6 atoms, 100 k-points, with a search for the band edges over many further k-points): 6 s on 16 vCPUs (AMD EPYC).", "Together these used 5.5 vCPU-minutes.", "Of these, the runs added for a study of the band edges with spin–orbit coupling (methods run: r²SCAN, r²SCAN+SOC) used 3.4 vCPU-minutes.", "A calculation may also rest on runs that weren't added for it."]}}